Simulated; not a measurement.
{"formula": "K3RuH7", "space_group": "Fmm2", "property": "band gap", "method": {"name": "HSE06, without phonons or spin–orbit coupling, but for the values that name the coupling", "program": "dft", "known_error": "In our tests on 13 compounds of Ru, Rh or Os without moments, to which it gave under 2.3 eV, HSE06's gap was always wider than the measured one, by 0.35 eV on average."}, "notes": ["If this gap lies between the filled and the empty d levels of Ru, excitations within that shell can absorb light far below it.", "Coordinates of k are in the reciprocal axes of the conventional cell."], "values": {"band_gap_eV": 4.11, "gap_type": "indirect, but nearly direct", "valence_top_at": "zone-boundary point k = (0, 0, 1)", "conduction_bottom_at": "zone-boundary point k = (0, 1, 0)", "least_direct_gap_eV": 4.13, "least_direct_gap_at": "zone-boundary point k = (0, 1, 0)", "band_gap_with_spin_orbit_eV": 4.08}, "structure": {"cell": {"a": 8.333, "b": 8.812, "c": 8.164}, "sites": [["K", "4a", 0, 0, 0], ["K", "8b", 0.25, 0.25, 0.2373], ["Ru", "4a", 0, 0, 0.4822], ["H", "4a", 0, 0, 0.6872], ["H", "8c", 0, 0.1955, 0.4827], ["H", "8d", 0.1111, 0, 0.3171], ["H", "8d", 0.1918, 0, 0.5375]], "relaxed_in": "r²SCAN", "starting_structure": "a calculated one from the Alexandria database"}, "ground_state": {"method": "r²SCAN", "program": "dft", "energy_above_hull_meV_per_atom": 7, "band_gap_eV": 3.04, "magnetic_order": "none"}, "notes_on_the_results": {"notes": ["The gap with spin–orbit coupling is HSE06's, less the 0.03 eV that the coupling takes from the gap in r²SCAN on this structure.", "The remaining notes are on the crystal's structure and ground state.", "The crystal lies 7 meV per atom above another structure of this formula, one built by analogy with a form of Na₃RuH₇, in space group P4_2/mnm."]}, "run_times": {"this_property": ["HSE06 single point with band energies (11 atoms, 45 k-points, bands at 4 k-points): 8 s on 16 vCPUs (Intel Xeon).", "r²SCAN+SOC single point with band energies (11 atoms, 4×4×4 k-mesh, with a search for the band edges over many further k-points): 13 s on 16 vCPUs (AMD EPYC).", "Together these used 5.6 vCPU-minutes.", "Of these, the runs added for a study of the band edges with spin–orbit coupling (methods run: r²SCAN+SOC) used 3.5 vCPU-minutes.", "A calculation may also rest on runs that weren't added for it."]}}